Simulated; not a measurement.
{"material": "P6₃/mmc Nb₂AlC(0001) on P4/mmm CoPt(101)", "family": "joints between two conductors", "design": {"substrate": "CoPt", "film": "Nb2AlC", "fit": 1}, "method": "One abrupt interface between two stoichiometric slabs in vacuum, at 0 K, with the film strained to the substrate. Each crystal was relaxed beforehand in r²SCAN+rVV10 in VASP. The learned potential PET-MAD ranked its faces and endings, and with D3 chose the arrangement, and but for a ferromagnet set the film's thinning and inner displacements and each slab's far face, which DFT holds as they are. r²SCAN+rVV10 in our DFT code (PAW, 480 eV, dipole correction) relaxed up to 6 Å on each side of the interface, and the same atoms of each slab alone, for up to three pairs of endings. The values are those of the pair with the highest work of separation less what its two cuts cost in the potential.", "check_against_measurements": {"summary": "The works were compared with published values for 30 pairs. The 6 pairs of solid elements, whose values rest on estimated surface energies, were 0.27 J/m² off (root mean square), but the 24 of a metal on a carbide, nitride or boride, mostly measured as liquid drops and then raised by 28% (the median by which the solid metals' calculated surface energies exceed their liquids' measured surface tensions), were 1.3 J/m² too high on average, and their differences hardly beat predicting none (1.15 against 1.26 J/m²). The work functions of 41 faces, nearly all of elements, were 0.31 eV off, and 0.11 eV too low on average. Works between other compounds, and the distance, are unchecked. About a fifth of the library was added after this comparison: most of its magnets, ordered alloys and semimetals, every crystal of over 24 atoms, and those with Pr, Nd or a noble gas.", "properties": {"work of separation": {"bar": "missed, with an error in a change of 1.18 J/m², against a bar of 0.45 and 1.44 for predicting no change", "least_change_taken_as_resolved": "1.45 J/m²"}, "contact potential": {"bar": "missed, with an error in a change of 0.41 eV, against a bar of 0.30 and 0.82 for predicting no change", "least_change_taken_as_resolved": "0.45 eV"}}}, "known_limit": "Where a line on other endings gives only their values, their warnings weren't printed. Such an ending may have a field, charge in its bands, next to no gap or rearranged atoms, as about half of those in a test of junctions did.", "warnings": ["Nothing tests whether the two crystals would react, or whether this interface could be grown. Other faces, endings or oxygen contents can give very different values."], "substrate": {"formula": "CoPt", "space_group": "P4/mmm", "lattice_lengths_A": [2.672, 2.672, 3.711], "face": "(101)", "cells_in_the_ending": 1, "outer_planes_before_relaxing": "CoPt, CoPt at 2.2 Å", "bare_work_function_eV": 5.12}, "film": {"formula": "Nb2AlC", "space_group": "P6_3/mmc", "lattice_lengths_A": [3.097, 3.097, 13.922], "face": "(0001)", "cells_in_the_ending": 1, "outer_planes_before_relaxing": "Nb, C at 1.3 Å, Nb at 2.5 Å", "bare_work_function_eV": 4.86}, "fit": "3 cells of Nb₂AlC(0001) on 2 of CoPt(101), with [01-10] along [1-1-1], in 24.4 Å² and 48 atoms; the film is strained by −0.4% and −1.6% in the plane and +0.9% along its normal", "values": {"work_of_separation_J_per_m2": 5.19, "shortest_distance_across_A": 2.48, "contact_potential_eV": -0.25}, "standard_errors": {}, "definitions": {"work_of_separation_J_per_m2": "The energy to part the interface into two relaxed slabs, with the film still strained.", "shortest_distance_across_A": "The shortest distance between an atom of the substrate and one of the film.", "contact_potential_eV": "The film's work function less the substrate's, on the bare faces that join."}, "search": ["the learned potential PET-MAD, with D3's dispersion, relaxed 32 placings of 2 pairs of endings, and has a work of separation of 6.18 J/m² for this one", "CoPt ends, before relaxing and in one cell of its face, in CoPt, CoPt at 2.2 Å", "Nb₂AlC ends, before relaxing and in one cell of its face, in Nb, C at 1.3 Å, Nb at 2.5 Å", "the potential has no spin, and was given Ni in place of Co", "in the search, ferromagnetic CoPt kept its bulk's structure throughout"], "other_endings": ["in the same DFT with Nb₂AlC ending in Al, Nb at 2.2 Å, which ranks 1.04 J/m² behind: contact potential −0.88 eV and work of separation 4.17 J/m²"], "bonding": "shortest distance across 2.48 Å (Nb–Co, the film's atom first); contacts within 1.17 times their covalent radii and 0.7 Å of both atoms' shortest: Nb–Co 12.3 per nm² at 2.48–2.90 Å, Nb–Pt 20.5 per nm² at 2.65–3.17 Å", "structure": {"cell_A": [[2.672, 4.573, 0.0], [-2.672, 4.573, 0.0], [0.0, 0.0, 38.4]], "symbols": "Co Pt Co Pt Co Pt Co Pt Co Pt Co Pt Co Pt Co Pt Co Pt Co Pt Co Pt Co Pt Al Nb C Nb Al Nb C Nb Al Nb C Nb Al Nb C Nb Al Nb C Nb Al Nb C Nb", "substrate_atoms": 24, "positions_from_the_learned_potential_A": [[-0.0, 1.34, 6.78], [1.34, 3.63, 6.78], [-0.0, 2.9, 8.95], [-1.34, 5.19, 8.95], [-0.0, 4.46, 11.12], [-1.34, 6.75, 11.12], [-0.0, 1.45, 13.29], [1.34, 3.74, 13.29], [-0.0, 3.01, 15.46], [-1.34, 5.3, 15.46], [0.0, 0.0, 17.62], [1.34, 2.29, 17.62], [-0.0, 5.91, 6.78], [-1.34, 3.63, 6.78], [-0.0, 7.47, 8.95], [1.34, 5.19, 8.95], [0.0, 9.04, 11.12], [1.34, 6.75, 11.12], [-0.0, 6.02, 13.29], [-1.34, 3.74, 13.29], [-0.0, 7.58, 15.46], [1.34, 5.3, 15.46], [0.0, 4.57, 17.62], [1.34, 6.86, 17.62], [-0.84, 7.36, 31.62], [0.05, 2.78, 29.38], [0.94, 4.3, 28.13], [-0.83, 7.35, 26.87], [0.06, 2.78, 24.62], [-0.84, 7.35, 22.38], [0.95, 4.31, 21.11], [0.04, 2.8, 19.88], [-0.84, 4.31, 31.62], [0.05, 8.88, 29.38], [-1.73, 5.83, 28.13], [-0.83, 4.31, 26.87], [0.06, 8.88, 24.62], [-0.83, 4.31, 22.38], [-1.73, 5.83, 21.1], [0.06, 8.84, 19.88], [1.84, 5.83, 31.62], [0.05, 5.83, 29.38], [0.94, 7.35, 28.13], [1.84, 5.83, 26.87], [0.06, 5.83, 24.62], [1.84, 5.83, 22.38], [0.94, 7.34, 21.14], [0.05, 5.84, 19.85]], "relaxed_positions_A": [[0.0, 1.34, 6.78], [1.34, 3.63, 6.78], [0.0, 2.9, 8.95], [-1.34, 5.19, 8.95], [0.0, 4.46, 11.12], [-1.34, 6.75, 11.12], [0.0, 1.46, 13.27], [1.33, 3.74, 13.29], [0.0, 3.04, 15.45], [-1.33, 5.36, 15.42], [-0.03, -0.03, 17.41], [1.36, 2.26, 17.71], [0.0, 5.91, 6.78], [-1.34, 3.63, 6.78], [0.0, 7.47, 8.95], [1.34, 5.19, 8.95], [0.0, 9.04, 11.12], [1.34, 6.75, 11.12], [-0.0, 6.02, 13.24], [-1.34, 3.74, 13.29], [0.01, 7.62, 15.45], [1.32, 5.36, 15.41], [-0.02, 4.52, 17.63], [1.32, 6.85, 17.71], [-0.83, 7.34, 31.69], [0.06, 2.76, 29.46], [0.95, 4.29, 28.21], [-0.82, 7.34, 26.94], [0.07, 2.76, 24.7], [-0.83, 7.33, 22.44], [0.97, 4.29, 21.17], [0.05, 2.79, 19.96], [-0.83, 4.29, 31.69], [0.06, 8.86, 29.46], [-1.72, 5.81, 28.21], [-0.82, 4.29, 26.94], [0.07, 8.86, 24.7], [-0.83, 4.29, 22.44], [-1.74, 5.8, 21.15], [0.07, 8.81, 19.87], [1.85, 5.81, 31.69], [0.06, 5.81, 29.46], [0.95, 7.34, 28.21], [1.85, 5.81, 26.94], [0.07, 5.81, 24.7], [1.85, 5.8, 22.43], [0.94, 7.34, 21.2], [0.05, 5.81, 19.94]], "largest_force_eV_per_A": 0.053}, "run_times": ["structure search with the learned potential PET-MAD and D3 (48 atoms): 81 s on 16 vCPUs (AMD EPYC).", "r²SCAN+rVV10 relaxation of a slab in our DFT code, 5 runs (24 to 48 atoms): 22 to 987 s each on 16 vCPUs (AMD EPYC, Intel Xeon).", "r²SCAN+rVV10 single point of a slab in our DFT code, 4 runs (24 to 48 atoms): 14 to 1,027 s each on 16 vCPUs (AMD EPYC, Intel Xeon).", "r²SCAN+rVV10 single point of a slab in our DFT code (48 atoms): 5,798 s on 16 vCPUs (AMD EPYC)."]}